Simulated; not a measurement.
{"formula": "Ti3Ir", "space_group": "Pm-3n", "property": "relaxed structure and ground state", "method": {"name": "rev-vdW-DF2", "program": "VASP 6.6.1", "in_general": "The crystal is relaxed with density functional theory in VASP, a plane-wave PAW code, using rev-vdW-DF2, a nonlocal van der Waals functional, with spin. DFT starts from a learned potential's guess (PET-MAD or PET-OMat) where that lies near the starting structure, and from the starting structure too where the guess goes far. A few collinear magnetic orders are tried wherever a moment survives, and the relaxation keeps the starting symmetry unless such an order lowers it. All this is at 0 K, for perfectly ordered crystals, without zero-point energy, spin–orbit coupling or a Hubbard U. VASP gives the energies, forces and stresses, and our own optimiser moves the atoms and the cell, with the stress corrected for the finite cutoff."}, "values": {"volume_Å3_per_atom": 15.45, "density_g_per_cm3": 9.03, "formation_energy_eV_per_atom": -0.583, "band_gap_eV": 0.0, "magnetic_order": "none"}, "structure": {"cell": {"a": 4.981}, "sites": [["Ti", "6c", 0.25, 0, 0.5], ["Ir", "2a", 0, 0, 0]], "relaxed_in": "rev-vdW-DF2", "starting_structure": "a measured one from the Crystallography Open Database", "before_relaxation": {"space_group": "Pm-3n", "cell": {"a": 5.009}, "sites": [["Ti", "6c", 0.25, 0, 0.5], ["Ir", "2a", 0, 0, 0]]}}, "measured": ["Measured at an unlisted temperature: a = 5.009 Å (Eremenko et al., Soviet Powder Metallurgy and Metal Ceramics 5, 487, 1966; COD 1537950). The relaxed volume is 1.7% smaller."], "notes_on_the_results": {"notes": ["Relaxed Ti₃Ir: space group Pm-3n, 8 atoms in the primitive cell, 15.45 Å³ per atom, 9.03 g/cm³", "Neighbours: Ti has 10 Ti (2 at 2.49 and 8 at 3.05 Å) and 4 Ir at 2.78 Å. Ir has 12 Ti at 2.78 Å [icosahedron].", "Formation energy: −0.583 eV per atom, from ω-Ti (space group P6/mmm; rev-vdW-DF2 puts this form 11 meV per atom lower than hcp Ti) and fcc Ir (space group Fm-3m).", "Magnetism: no moments. No lower state came from starting with parallel or opposed spins.", "Band gap (rev-vdW-DF2): none, so it is a metal. The density of states at the Fermi level, averaged over about 0.1 eV, is 1.51 per eV per atom."]}, "run_times": {"this_calculation": ["VASP, rev-vdW-DF2 single point, 8 runs (8 atoms): from 30 s (256 k-points, light settings) to 1.7 min (256 k-points, spin-polarised, light settings) on 16 vCPUs, summing to 8.5 min.", "VASP, rev-vdW-DF2 single point (16 atoms, 128 k-points, spin-polarised, light settings): 5.0 min on 32 vCPUs (AMD EPYC).", "The learned potential PET-OMat, finite-difference Hessian to precondition DFT's relaxation (8 atoms): 6 s on 4 vCPUs (AMD EPYC).", "VASP, rev-vdW-DF2 relaxation (8 atoms, 256 k-points, 3 steps): 2.2 min on 16 vCPUs (AMD EPYC).", "VASP, rev-vdW-DF2 single point with band energies (8 atoms, 500 k-points, bands at 44 k-points): 1.8 min on 16 vCPUs (AMD EPYC).", "Together these used 6.0 vCPU-hours."]}}